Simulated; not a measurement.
{"formula": "Ba2RuAuN", "space_group": "P4/mmm", "property": "optical response and colour of a metal", "method": {"name": "r²SCAN+rVV10", "program": "dft", "known_error": "In our tests on 21 metals, its reflectance near 633 nm missed the measured one by 4 percentage points in the median, but by 19 to 28 in copper, TiN and AuAl₂, and in an earlier test by 38 in VN."}, "notes": ["The spectrum is that of independent particles, without local fields or spin–orbit coupling. The free electrons' damping isn't calculated, but taken as 0.1 eV. The transitions between bands are smeared by 0.1 eV, and their lifetimes, which would smooth peaks and dips, are left out.", "A reflectance is a flat surface's at normal incidence, and the colour is that of its mirror reflection in daylight. They and ε are means over polarisations. The film is free-standing and has that mean ε, and the sunlight is AM1.5G. The sphere is far smaller than the wavelength, and a value for a range is a mean over photon energy.", "r²SCAN+rVV10 puts the filled d bands of Au too high, so any transitions from them begin too low, in a true metal by some tenths of an eV.", "The lowest plasmon is taken as the first energy at which ε₁ rises through zero with an ε₂ under 2, or under 5 if that zero is sharp. The strongest peak of energy loss can lie far higher."], "structure": {"cell": {"a": 5.701, "c": 3.779}, "sites": [["Ba", "2e", 0, 0.5, 0.5], ["Ru", "1a", 0, 0, 0], ["Au", "1c", 0.5, 0.5, 0], ["N", "1b", 0, 0, 0.5]], "relaxed_in": "r²SCAN+rVV10", "starting_structure": "a calculated one from the Alexandria database"}, "values": {"unscreened_plasma_energy_of_free_electrons_eV": 4.22, "least_unscreened_plasma_energy_over_polarisations_eV": 2.64, "polarisation_of_plasmon_and_onset": "along c", "lowest_plasmon_eV": 2.66, "interband_onset_eV": 0.68, "width_of_clear_window_above_plasmon_eV": 0.0, "reflectance_percent": {"450 nm": 34, "550 nm": 46, "633 nm": 52, "650 nm": 52}, "permittivity_at_633_nm": {"ε1": -3.0, "ε2": 10}, "interband_ε2": {"0.5 eV": 0.5, "0.75 eV": 9.0, "1 eV": 21, "1.25 eV": 19, "1.5 eV": 16, "2 eV": 9.7, "3 eV": 6.8, "5 eV": 5.3}, "plasmonic_quality_−ε1/ε2_at_633_nm": 0.29, "colour_CIELAB": {"L*": 74, "a*": 0, "b*": 12, "C*": 12}, "sunlight_absorbed_by_an_opaque_piece_percent": 49, "daylight_through_a_10_nm_film_percent": 45, "width_of_hyperbolic_range_eV": 0.24, "absorption_of_a_small_sphere_in_water_um2_per_um3": {"400 to 700 nm": 28, "700 to 1350 nm": 7.4}, "mean_interband_ε2_from_800_to_2500_nm": 14}, "ground_state": {"method": "r²SCAN+rVV10", "program": "dft", "energy_above_hull_meV_per_atom": 51, "magnetic_order": "none"}, "notes_on_the_results": {"notes": ["The free electrons' plasma energy is 4.22 eV (2.6 across c and 6.3 along c). The plasmon is given for light polarised along c, where the crystal conducts best. With the transitions between bands, the lowest plasmon lies at 2.66 eV, where that polarisation's ε₁ rises through zero and ε₂, with the free electrons' part, is 4.1. With such a loss a zero counts only if its width is under a fifth of its energy, and this one's width is 0.49 eV. By axis, the lowest plasmons are: none under 8 eV (a zero at 0.54 eV is too damped) across c and 2.66 eV along c.", "Up to 8 eV, the mean ε₂ of the transitions between bands has a local peak of 21 at 1.0 eV. For light polarised along c, the ε₂ of the transitions between bands first reaches 1 at 0.68 eV. It is over 1 at the plasmon, so no clear window, in which it would stay under 1, opens there.", "At 633 nm, by axis, ε is −0.06 + 11i across c and −8.9 + 9.0i along c. Depending on the polarisation, it reflects 44% across c and 67% along c, a contrast of 22 points by the unrounded values.", "Between 0.5 and 5 eV, a small sphere of it in water absorbs with its most prominent peak at 3.20 eV, where its cross-section for each volume is 46 μm² per μm³ and ε is −0.44 + 4.8i for the polarisation that absorbs most. By 5 eV that cross-section has risen further, to 70. The sphere's plasmon needs ε₁ near −3.5 and a small ε₂.", "From 0.58 eV to 0.82 eV the crystal is hyperbolic: ε₁ is negative for one polarisation and positive for another, and in both larger in size than ε₂. The loss matters least at 0.64 eV, where ε is 13 + 5.1i across c and −77 + 15i along c. Its lower end is set by the positive ε₁, and just beyond it ε is 4.0 + 4.6i across c. Its upper end is set by the positive ε₁, and just beyond it ε is 21 + 22i across c."]}, "run_times": {"this_property": ["r²SCAN+rVV10 single point with independent-particle optics (5 atoms, 504 k-points, 252-point k-mesh for the optics, 83 bands, k·p interpolation between the k-points): 43 s on 4 vCPUs (AMD EPYC)."]}}